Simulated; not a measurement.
{"formula": "TlIrBr6", "space_group": "C2/m", "property": "orbital make-up of the electronic states", "method": {"name": "r²SCAN+rVV10, with Löwdin's projections of the states", "program": "our DFT code", "known_error": "In our tests on 61 crystals, our DFT code and VASP agreed within 0.05 eV on a centre and 1 point on a share nine times in ten, but another choice of orbitals often changes a share by 10 to 60% of itself, and typically moves a centre by 0.1 eV, or by 0.3 for an early metal's d and 0.7 for a metal's p."}, "notes": ["Our DFT code projects the states on free atoms' orbitals, made orthogonal by Löwdin's method, and our own script averages over energy, so counts and shares are approximate.", "A shell's centre is the mean energy of the middle 80% of its filled states, over all its element's atoms, and its marks are the means around their 10% and 90% points. Its count includes its share of the bonds, so a formally empty shell has one too.", "Energies are from the valence-band top, and states are counted down to −12 eV, or −17 for Tl 6s, Tl 6p and Br 4p. A shell may have gaps between its marks, so its centre is a mean and needn't be a level. Weight in a distant band can pull a mark far out, and the centre too.", "The shares of the highest filled and the lowest empty state are means over any states that are degenerate with them. Those within 0.3 eV can differ, since a flatter band nearby can outweigh that state.", "The rest of the states lies in shells that aren't named, such as most elements' outer s, or in no orbital, as between the atoms. Most metals' empty p shells aren't projected on, so their neighbours' counts and shares take in part of that weight.", "These states are calculated without spin–orbit coupling, which would split Br 4p, Ir 5d and Tl 6p."], "caution": "The crystal's structure or ground state is in some doubt; see the notes after the results.", "values": {"filled_shells": {"Tl 6s": {"electrons_per_atom": 1.3, "centre_eV": -5.81, "lower_mark_eV": -9.3, "upper_mark_eV": -1.9}, "Tl 6p": {"electrons_per_atom": 1.3, "centre_eV": null, "lower_mark_eV": null, "upper_mark_eV": -1.5}, "Ir 5d": {"electrons_per_atom": 7.6, "centre_eV": -2.45, "lower_mark_eV": -4.7, "upper_mark_eV": -0.3}, "Br 4p": {"electrons_per_atom": 5.2, "centre_eV": -2.6, "lower_mark_eV": -4.9, "upper_mark_eV": -0.9}}, "shares_within_0.3_eV_of_the_valence_band_top_percent": {"Ir 5d": 54, "Br 4p": 43, "Tl 6p": 1, "the rest": 1}, "shares_within_0.3_eV_of_the_conduction_band_bottom_percent": {"Br 4p": 58, "Tl 6s": 32, "Ir 5d": 8, "the rest": 2}, "shares_of_the_highest_filled_state_percent": {"Ir 5d": 52, "Br 4p": 47, "the rest": 1}, "shares_of_the_lowest_empty_state_percent": {"Br 4p": 59, "Tl 6s": 38, "the rest": 2}}, "structure": {"cell": {"a": 8.193, "b": 9.98, "c": 7.038, "beta": 112.67}, "sites": [["Tl", "2a", 0, 0, 0], ["Ir", "2c", 0, 0, 0.5], ["Br", "4i", 0.2649, 0, 0.4105], ["Br", "8j", 0.1264, 0.1726, 0.7711]], "relaxed_in": "r²SCAN+rVV10", "starting_structure": "a calculated one from the Alexandria database"}, "ground_state": {"method": "r²SCAN+rVV10", "program": "our DFT code", "energy_above_hull_meV_per_atom": 53, "magnetic_order": "none"}, "notes_on_the_results": {"notes": ["Part of Tl 6p lies far down, among the s bands, which pull its lower mark down to −15.3 eV, and can pull its centre too, which comes out at −6.90 eV, so neither is given as a value.", "The remaining notes are on the crystal's structure and ground state.", "In our tests on compounds of Rh, Ir, Pd, Pt or Au with oxygen or a halogen, so narrow a gap in r²SCAN+rVV10 was typically 45 to 65% narrower than HSE06's, which may itself be too wide."]}, "run_times": {"this_property": ["Our DFT code, r²SCAN+rVV10 single point with density of states (8 atoms, 5×5×5 k-mesh, 9×9×9 k-mesh for the density of states): 14 s on 16 vCPUs (AMD EPYC)."]}}